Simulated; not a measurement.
{"formula": "Tl2CdNpCl8", "space_group": "P2/m", "property": "magnetic ground state among collinear orders", "method": {"name": "r²SCAN+rVV10", "program": "dft", "known_error": "On compounds of Ce, Yb and the actinides in our tests, it told rightly whether a magnet has a net moment or is an antiferromagnet in 29 of 41, and gave moments to 30 of 43 that have no magnetic order."}, "notes": ["The moments are spins alone, and a site's is that within a sphere whose radius is about 0.4 of its atom's shortest bond.", "A partly filled 5f shell has several states in r²SCAN, and a calculation can end in one that is up to 0.1 eV per atom above the lowest, with another gap and another ranking of the magnetic orders.", "The moments on neptunium are the spins alone, without the orbital moment, which opposes the spin and is usually as large or larger. The real moments on neptunium, and their order, may be quite different, or they may vanish.", "r²SCAN puts the filled 5f levels of neptunium too high and the empty ones too low, so the real gap may be much wider than r²SCAN's, as it was by 1.5 to 2 eV in our tests of three dioxides. The ground state leaves out spin–orbit coupling, which may narrow its gap."], "caution": "Some of these results are doubtful; see the notes after them.", "structure": {"cell": {"a": 6.28, "b": 8.198, "c": 7.208, "beta": 90.94}, "sites": [["Tl", "2i", 0, 0.2345, 0], ["Cd", "1g", 0.5, 0, 0.5], ["Np", "1h", 0.5, 0.5, 0.5], ["Cl", "2m", 0.3099, 0, 0.2032], ["Cl", "2n", 0.2978, 0.5, 0.1845], ["Cl", "4o", 0.2525, 0.2655, 0.6211]], "relaxed_in": "r²SCAN+rVV10", "starting_structure": "a calculated one from the Alexandria database"}, "values": {"magnetic_order": "ferromagnetic", "kind_of_order_is_decided_in_this_method": false, "net_moment_μB_per_formula_unit": 3.0, "magnetisation_T": 0.094, "site_moments_μB": {"Np": 2.86}, "list_of_orders": [{"order": "spins opposed in all of the Np–Np pairs at 6.28 Å, all at 7.21 Å and none at 8.20 Å", "energy_meV_per_magnetic_atom": -184}, {"order": "spins opposed in none of the Np–Np pairs at 6.28 Å, none at 7.21 Å and all at 8.20 Å", "energy_meV_per_magnetic_atom": -0.8}, {"order": "spins opposed in all of the Np–Np pairs at 6.28 Å, none at 7.21 Å and none at 8.20 Å", "energy_meV_per_magnetic_atom": -0.2}, {"order": "spins opposed in none of the Np–Np pairs at 6.28 Å, all at 7.21 Å and none at 8.20 Å", "energy_meV_per_magnetic_atom": -0.1}, {"order": "parallel spins", "energy_meV_per_magnetic_atom": 0}]}, "ground_state": {"method": "r²SCAN+rVV10", "program": "dft", "energy_above_hull_meV_per_atom": 77}, "notes_on_the_results": {"notes": ["By their coarse meshes of k-points, the list's energies can be several meV off.", "The magnetic order is undecided, since the lowest states are too close to rank with confidence. One of them has opposed spins and no net moment, and the values are for another.", "This is the lowest state found from 13 collinear starts. The list's distances and energies, per Np, are from rougher runs with fewer k-points, on the structure relaxed from parallel spins. With the full k-points, and relaxed only where that promised a gain, the best other state lies within 0.1 meV per Np of it. The gap depends on the order: in r²SCAN+rVV10 and on the same k-points, another state, with opposed spins and no net moment, has a gap that is 0.10 eV wider. The list leaves out further states, from −0.1 up.", "The rougher runs and the final ones disagree by far more than their k-points explain, so they probably reached different fillings of the orbitals. So the differences from parallel spins in the list aren't couplings of the spins, and the order is in doubt.", "Its bands and formation energy have no values with spin–orbit coupling, since the further runs for that didn't find the crystal's gap again, even without the coupling.", "The sizes of their spin moments in μB with the coupling, and in brackets without it, are: Np 2.72 (2.85), net 2.87 (3.00) per formula unit."]}}